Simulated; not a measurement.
{"formula": "PtTe2", "space_group": "P-3m1", "property": "Raman spectrum", "method": {"name": "harmonic modes at Γ, from force constants by displacements in r²SCAN+rVV10", "program": "The DFT code, with our own scripts for the modes and their symmetries", "known_error": "In our tests on 8 metals, half of 23 measured Raman lines were met within 2.1%, but three were 13 to 15% off."}, "notes": ["The lines' areas aren't calculated.", "The k-points can move a metal's low modes far: in our tests a denser mesh raised one by half in one metal, and made a large imaginary one real in another.", "The values leave out spin–orbit coupling."], "caution": "Some of these results are doubtful; see the notes after them.", "structure": {"cell": {"a": 4.041, "c": 5.301}, "sites": [["Pt", "1a", 0, 0, 0], ["Te", "2d", "1/3", "2/3", 0.2569]], "relaxed_in": "r²SCAN+rVV10", "starting_structure": "a measured one from the Crystallography Open Database"}, "values": {"lines_allowed_by_symmetry": 2, "strongest_line_cm-1": null, "strongest_line_percent_of_area": null, "strongest_line_efficiency_1e-9_per_cm_per_sr": null, "total_efficiency_1e-9_per_cm_per_sr": null, "lines": [{"frequency_cm-1": 110, "symmetry": "Eg", "kinetic_energy_and_motion": "Te 100%"}, {"frequency_cm-1": 155, "symmetry": "A1g", "kinetic_energy_and_motion": "Te 100%"}], "optical_modes_by_where_symmetry_allows_them": {"Raman": "A1g + Eg", "infrared": "A2u + Eu"}}, "ground_state": {"method": "r²SCAN+rVV10", "program": "dft", "energy_above_hull_meV_per_atom": 0, "magnetic_order": "none"}, "notes_on_the_results": {"notes": ["In r²SCAN+rVV10 the crystal has no gap, so any laser would be in resonance.", "A separate calculation of its harmonic spectrum, by frozen waves, found no imaginary mode at its own wavevectors."]}, "run_times": {"this_property": ["r²SCAN+rVV10 finite-difference Γ-point phonons with their ground state (3 atoms, 3,328 k-points): 89 s on 16 vCPUs (AMD EPYC)."]}}